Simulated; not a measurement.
{"formula": "BaYFe4O7", "space_group": "C2", "property": "altermagnetism and spin splitting", "method": {"name": "r²SCAN+U (U = 2.5 eV on Fe)", "program": "dft", "known_error": "Its classing of a given order agreed with a second analysis for all 137 antiferromagnets in our tests, so it is as sure as the calculated order and structure."}, "notes": ["These values belong to the calculated collinear order, which may well not be the real one, and another order would have others.", "The remaining notes are on the crystal's structure and ground state.", "In our tests on oxides, the gap in r²SCAN with a U missed measured ones by 0.5 eV on average, and was about as often too wide as too narrow.", "r²SCAN+U can choose the wrong magnetic order, or give one to a crystal that really has none.", "With a U, an order of the d orbitals can distort a crystal far more than it really does."], "caution": "The crystal's structure or ground state is in some doubt; see the notes after the results.", "values": {"is_altermagnet": false, "largest_spin_moment_within_a_sphere_μB": 3.54, "best_other_order_less_best_altermagnet_meV_per_magnetic_atom": -126}, "structure": {"cell": {"a": 8.54, "b": 9.407, "c": 6.028, "beta": 132.32}, "sites": [["Ba", "2a", 0, 0, 0], ["Y", "2b", 0, 0.2525, 0.5], ["Fe", "4c", 0.0235, 0.6464, 0.7466], ["Fe", "4c", 0.2449, 0.3888, 0.2599], ["O", "2a", 0, 0.5218, 0], ["O", "2b", 0, 0.0151, 0.5], ["O", "2b", 0, 0.4977, 0.5], ["O", "4c", 0.1965, 0.7781, 0.4074], ["O", "4c", 0.2011, 0.2292, 0.0033]], "relaxed_in": "r²SCAN+U (U = 2.5 eV on Fe)", "starting_structure": "a calculated one from the Materials Project"}, "ground_state": {"method": "r²SCAN+U", "program": "dft", "energy_above_hull_meV_per_atom": 48, "magnetic_order": "antiferromagnetic"}, "notes_on_the_results": {"notes": ["In the calculated order, spins are parallel out to 2.72 Å, and opposed in all of the Fe1–Fe2 pairs at 3.04 Å and in all of the Fe2–Fe2 pairs at 3.11 Å. An element's sites are numbered as they come in the structure. The real crystal's pattern can be another.", "It isn't an altermagnet, since a translation takes one spin's atoms to the other's, which makes the two spins' bands the same at every k-point. Of the orders that were searched, the best altermagnet lies 126 meV per Fe higher. That compares the best order of each sort on the structure and k-points of the search's rougher runs, and so leaves out what each gains by relaxing.", "The remaining notes are on the crystal's structure and ground state.", "The crystal's relaxation began in space group I-4 with 13 atoms in the primitive cell, and didn't keep that symmetry.", "The lowest calculated mixture of competing phases rests on the fitted energy of Fe, with which that metal's compounds are usually off by 0.1 eV for each of its atoms, and seldom by over 0.3. Alloys and other metal-rich compounds of Fe are left out in r²SCAN+U, and one of them might lower the mixture."]}}